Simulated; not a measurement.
{"formula": "Y6Pd5Cu", "space_group": "Cmmm", "property": "optical response and colour of a metal", "method": {"name": "r²SCAN", "program": "dft", "known_error": "In our tests on 21 metals, its reflectance near 633 nm missed the measured one by 4 percentage points in the median, but by 19 to 28 in copper, TiN and AuAl₂, and in an earlier test by 38 in VN."}, "notes": ["The spectrum is that of independent particles, without local fields or spin–orbit coupling. The free electrons' damping isn't calculated, but taken as 0.1 eV. The transitions between bands are smeared by 0.1 eV, and their lifetimes, which would smooth peaks and dips, are left out.", "A reflectance is a flat surface's at normal incidence, and the colour is that of its mirror reflection in daylight. They and ε are means over polarisations. The film is free-standing and has that mean ε, and the sunlight is AM1.5G. The sphere is far smaller than the wavelength, and a value for a range is a mean over photon energy.", "The lowest plasmon is taken as the first energy at which ε₁ rises through zero with an ε₂ under 2, or under 5 if that zero is sharp. The strongest peak of energy loss can lie far higher. Over 8 eV ε₁ often grazes zero, so the plasmon can be many eV wide, and another zero could have counted. Its energy hasn't been tested against measurement."], "structure": {"cell": {"a": 4.938, "b": 14.831, "c": 6.989}, "sites": [["Y", "4k", 0, 0, 0.2502], ["Y", "8n", 0, 0.3339, 0.2503], ["Pd", "2b", 0.5, 0, 0], ["Pd", "4i", 0, 0.1687, 0], ["Pd", "4j", 0, 0.1656, 0.5], ["Cu", "2c", 0.5, 0, 0.5]], "relaxed_in": "r²SCAN", "starting_structure": "a calculated one from the Alexandria database"}, "values": {"unscreened_plasma_energy_of_free_electrons_eV": 5.52, "least_unscreened_plasma_energy_over_polarisations_eV": 5.39, "polarisation_of_plasmon_and_onset": "none, as they are those of the mean ε", "lowest_plasmon_eV": 11.22, "interband_onset_eV": null, "reflectance_percent": {"450 nm": 33, "550 nm": 47, "633 nm": 58, "650 nm": 58}, "permittivity_at_633_nm": {"ε1": -5.8, "ε2": 9.4}, "interband_ε2": {"0.5 eV": 28, "0.75 eV": 9.6, "1 eV": 6.5, "1.25 eV": 8.2, "1.5 eV": 10, "2 eV": 8.4, "3 eV": 5.4, "5 eV": 10}, "plasmonic_quality_−ε1/ε2_at_633_nm": 0.62, "colour_CIELAB": {"L*": 75, "a*": 5, "b*": 18, "C*": 19}, "sunlight_absorbed_by_an_opaque_piece_percent": 39, "daylight_through_a_10_nm_film_percent": 50, "width_of_hyperbolic_range_eV": 0.0, "absorption_of_a_small_sphere_in_water_um2_per_um3": {"400 to 700 nm": 32, "700 to 1350 nm": 8.6}, "mean_interband_ε2_from_800_to_2500_nm": 10}, "ground_state": {"method": "r²SCAN", "program": "dft", "energy_above_hull_meV_per_atom": 36, "magnetic_order": "none"}, "notes_on_the_results": {"notes": ["The free electrons' plasma energy is 5.52 eV (5.6 along a, 5.4 along b and 5.6 along c). The mean ε₁ first rises through zero at 2.71 eV, but with an ε₂ of 5.9 that is too damped to count as a plasmon. The lowest zero that is sharp, or has little loss, is the plasmon at 11.22 eV.", "Up to 8 eV, the mean ε₂ of the transitions between bands has local peaks of 11 at 1.6 eV and 10 at 4.9 eV. It is already over 1 at 0.3 eV, the lowest energy that is looked at, so no onset is given. A clear window, in which it stays under 1 just above the plasmon, is looked for only where the plasmon lies under 5 eV.", "Between 0.5 and 5 eV, a small sphere of it in water absorbs with its most prominent peak at 2.34 eV, where its cross-section for each volume is 38 μm² per μm³ and ε is −2.2 + 6.2i for the polarisation that absorbs most. The sphere's plasmon needs ε₁ near −3.5 and a small ε₂."]}, "run_times": {"this_property": ["r²SCAN single point with independent-particle optics (12 atoms, 216 k-points, 108-point k-mesh for the optics, 219 bands, k·p interpolation between the k-points): 2.3 min on 4 vCPUs (AMD EPYC)."]}}